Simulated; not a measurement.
{"formula": "BaV10S16", "space_group": "P-1", "property": "orbital make-up of the electronic states", "method": {"name": "r²SCAN, with Löwdin's projections of the states", "program": "our DFT code", "known_error": "In our tests on 61 crystals, our DFT code and VASP agreed within 0.05 eV on a centre and 1 point on a share nine times in ten, but another choice of orbitals often changes a share by 10 to 60% of itself, and typically moves a centre by 0.1 eV, or by 0.3 for an early metal's d and 0.7 for a metal's p."}, "notes": ["Our DFT code projects the states on free atoms' orbitals, made orthogonal by Löwdin's method, and our own script averages over energy, so counts and shares are approximate.", "A shell's centre is the mean energy of the middle 80% of its filled states, over all its element's atoms, and its marks are the means around their 10% and 90% points. Its count includes its share of the bonds, so a formally empty shell has one too.", "Energies are from the Fermi level, and states are counted down to −17 eV. A shell may have gaps between its marks, so its centre is a mean and needn't be a level. Weight in a distant band can pull a mark far out, and the centre too.", "Densities of states are of both spins, and are converged to about 5%, except beside narrow peaks and in dips. Those at the Fermi level are averaged over about 0.1 eV, so beside a steep edge they take in its tail.", "The rest of the states lies in shells that aren't named, such as most elements' outer s, or in no orbital, as between the atoms. Most metals' empty p shells aren't projected on, so their neighbours' counts and shares take in part of that weight.", "The empty d shell of Ba is projected on for the shares, and not for the counts.", "The d shell of Ba is wide enough to take in part of the neighbours' states, so its weight at the Fermi level can be too high.", "These states are calculated without spin–orbit coupling, which would split Ba 5p.", "The remaining notes are on the crystal's structure and ground state.", "r²SCAN can give a metal moments that are too large, or that the real one lacks, and can choose the wrong order.", "r²SCAN's large moments on V made several metals' volumes over 5% too large in our tests."], "caution": "The crystal's structure or ground state is in some doubt; see the notes after the results.", "structure": {"cell": {"a": 6.895, "b": 9.029, "c": 9.213, "alpha": 99.39, "beta": 112.05, "gamma": 100.11}, "sites": [["Ba", "1a", 0, 0, 0], ["V", "1b", 0, 0, 0.5], ["V", "1f", 0.5, 0, 0.5], ["V", "2i", 0.0331, 0.4269, 0.8503], ["V", "2i", 0.1769, 0.6928, 0.5186], ["V", "2i", 0.3253, 0.3028, 0.4818], ["V", "2i", 0.4686, 0.5797, 0.1493], ["S", "2i", 0.0505, 0.8336, 0.6839], ["S", "2i", 0.1277, 0.8479, 0.3337], ["S", "2i", 0.169, 0.6751, 0.01], ["S", "2i", 0.1988, 0.477, 0.6584], ["S", "2i", 0.2995, 0.5222, 0.3434], ["S", "2i", 0.3296, 0.3281, -0.0077], ["S", "2i", 0.3726, 0.1515, 0.6652], ["S", "2i", 0.4508, 0.1667, 0.3147]], "relaxed_in": "r²SCAN", "starting_structure": "a calculated one from the Materials Project"}, "values": {"filled_shells": {"Ba 5p": {"electrons_per_atom": 6.0, "centre_eV": -13.42, "lower_mark_eV": -14.1, "upper_mark_eV": -12.7}, "V 3d": {"electrons_per_atom": 3.7, "centre_eV": -2.24, "lower_mark_eV": -5.9, "upper_mark_eV": -0.3}, "S 3p": {"electrons_per_atom": 4.7, "centre_eV": -3.66, "lower_mark_eV": -5.5, "upper_mark_eV": -1.8}}, "states_at_the_fermi_level_per_eV_per_atom": 0.18, "mean_states_per_eV_per_atom_in_ranges_from_the_fermi_level": {"−1.5 to 0 eV": 0.53, "−0.3 to 0 eV": 0.45, "0 to 0.3 eV": 0.19, "0 to 1.5 eV": 0.43}, "shares_at_the_fermi_level_percent": {"V 3d": 73, "S 3p": 25, "the rest": 2}, "states_at_the_fermi_level_per_eV_per_atom_of_its_element": {"Ba 5d": 0.011, "V 3d": 0.35, "S 3p": 0.075}}, "ground_state": {"method": "r²SCAN", "program": "our DFT code", "energy_above_hull_meV_per_atom": 4, "magnetic_order": "ferrimagnetic", "kind_of_order_is_decided_in_this_method": false}, "notes_on_the_results": {"notes": ["Within 1.5 eV of the Fermi level the density of states, per eV and atom and averaged over about 0.1 eV, is highest (0.87) at −0.40 eV. It stays above half of that from −1.03 to −0.12 eV. Within 1.5 eV of the Fermi level it is lowest (0.15) at +0.10 eV.", "The remaining notes are on the crystal's structure and ground state.", "The magnetic order is undecided, since the lowest states are too close to rank with confidence.", "Against the structure on which the magnetic orders were first compared, the lowest one's relaxation strains the crystal by up to 2.4% and shifts atoms by up to 0.12 Å.", "The ground state's bands, in r²SCAN, touch or overlap only slightly, and that functional can close a real gap."]}, "run_times": {"this_property": ["Our DFT code, r²SCAN single point with density of states, 2 runs (27 atoms, 120 k-points, 704-point k-mesh for the density of states, spin-polarised): 7.0 to 9.0 min each on 16 vCPUs (AMD EPYC).", "Of these, the runs added for the analysis of the shells (methods run: r²SCAN) used 1.9 vCPU-hours.", "Of these, the runs added for the analysis of the Fermi level (methods run: r²SCAN) used 2.4 vCPU-hours.", "A calculation may also rest on runs that weren't added for it."]}}